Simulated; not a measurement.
{"material": "amorphous SiO₂/largely crystalline HfO₂ with an oxide layer of 75% Ac and 25% Pm", "family": "dipole layers between amorphous silica and largely crystalline hafnia", "design": {"dopant": "Ac", "codopant": "Pm", "share": 25}, "added_cations_1e14_per_cm2": {"Ac": 5.44, "Pm": 1.81}, "method": "Learned potentials made this structure. NEP89 quenched the two films, and PET-MAD relaxed them, and then, with every mass set to 25 u, melted the middle of the stack at 5000 K, held it at 3200 K for 4.5 ps, cooled it to 1400 K in 9 ps and then to 100 K, and relaxed it. r²SCAN in our DFT code at 500 eV (PAW, Γ point, dipole correction) then relaxed it for up to 12 steps, towards 0.12 eV/Å. Atoms tagged 0 stayed where the potentials put them, and those tagged 2 moved as one body. The undoped stacks' and crystalline oxides' values were calculated beforehand in our DFT code, with the same PAW files. A threshold shift is the vacuum step of a blank, which is the same stack with a layer of HfO₂, less this stack's. The learned potential is poor for open 4f shells, so it melted La in place of Pm, and only the DFT relaxation tells the two apart. There Pm is trivalent, with its 4f electrons held in the core, so their levels are left out of the gap.", "check_against_measurements": "This method missed its check: for six elements, differences between mean shifts were 0.32 V off, where 0.25 was allowed and predicting no change gives 0.44. That supports a large change's direction, and not its size. The other quantities are unchecked. No measured shift was compared for Ac. No measured shift was compared for Pm.", "limits": "There is no silicon channel, gate metal or fixed charge, and the layer was put at the interface by hand. The potentials have no explicit long-range electrostatics. PET-MAD's energies favour large dipoles more than r²SCAN's do, so it probably exaggerates differences between layers. The slab's free faces can set its gap. The melt's height is fixed by an assumed volume for each oxide, which the added thickness mostly repeats.", "note": "This is one small glass. Its step scatters from glass to glass by 0.6 to 1.2 V, depending on the layer, so only the mean of many is a prediction. A state's shares are as our DFT code divides it among the atoms, and another division would give other shares.", "caution": "Some of these results are doubtful; see the notes after them.", "zero_of_the_shifts": "The blank only adds HfO₂ to HfO₂, which should shift nothing, yet its vacuum step lies 0.26 ± 0.05 V from that of the stack with no layer, for an unknown cause. So the zero of these shifts is unsure by about that much, and those from the blank were mostly more negative than the measured ones.", "threshold_shift_of_all_cells_V": {"mean": -0.536, "standard_error": 0.059, "cells": 127, "mean_from_the_stack_with_no_layer": -0.267}, "r2SCAN": {"vacuum_step_hafnia_less_silica_eV": -1.839, "slab_gap_eV": 3.385, "highest_filled_state_shares": {"Si": 0.02, "O": 0.94, "Hf": 0.0, "Ac": 0.02, "Pm": 0.01}, "lowest_empty_state_shares": {"Si": 0.0, "O": 0.39, "Hf": 0.61, "Ac": 0.0, "Pm": 0.0}, "threshold_shift_V": 0.311, "largest_force_left_eV_per_angstrom": 0.162, "dopants": {"Ac": {"effective_coordination_number": 5.76, "oxygen_bond_angstrom": 2.554, "share_of_its_oxygens_on_Si": 0.46, "share_of_its_oxygens_on_Hf": 0.42}, "Pm": {"effective_coordination_number": 6.18, "oxygen_bond_angstrom": 2.427, "share_of_its_oxygens_on_Si": 0.67, "share_of_its_oxygens_on_Hf": 0.17}}, "Si_O_Si_bridges": 42, "oxygens_on_one_Si": 12, "O_O_bonds": 0}, "structure_from_the_learned_potentials": {"cell_angstrom": [10.5, 10.5, 30.0], "elements": "Si O O O O O O O O O Si O Si O O Si Si Si O O O O Si O O O O O Si O O Si O O O Si Si O O O O O O O O Si O Si O O Si Si Si O Si Si Si Si O O Si O O Si O O O Si O O Si O O O Hf Hf Hf O O Hf Hf O O O O Hf O O O Hf O O Hf O O O Hf O O Hf Hf Hf O Hf O O O O Hf O Hf O O O Hf Hf O O O O Hf O Hf O Hf O O O O Hf O O O O O O O Hf O O O O Hf Hf O O O O O Ac Ac O Pm O Ac Ac Ac Pm O Ac O O O O", "tags": "10111111100010110000100100100100111111000100100010111111100011001100011121121111111122221112121212122121122122222111212221212212122211211121122211111111111111111111", "positions_angstrom": [[6.56, 4.127, 11.741], [1.604, 3.578, 8.795], [10.074, 3.834, 10.705], [1.946, 0.34, 12.814], [9.672, 1.861, 12.512], [9.082, 1.552, 9.833], [6.962, 2.469, 14.63], [5.822, 4.692, 10.419], [5.264, 9.583, 10.968], [5.848, 6.997, 9.158], [1.526, 3.075, 7.262], [8.261, 9.441, 5.531], [5.586, 2.252, 13.831], [1.726, 1.472, 7.197], [4.815, 8.678, 13.411], [9.144, 2.482, 11.16], [8.939, 3.014, 6.177], [4.393, 4.19, 7.204], [9.164, 0.213, 7.654], [5.529, 4.785, 6.145], [0.138, 8.044, 9.702], [5.599, 0.946, 6.359], [9.341, 0.075, 6.036], [9.313, 8.324, 11.976], [7.541, 5.536, 7.715], [2.897, 3.779, 6.598], [4.197, 2.506, 17.451], [0.413, 10.182, 5.774], [8.28, 0.438, 8.974], [3.195, 5.96, 13.359], [4.138, 5.215, 8.437], [7.196, 8.347, 6.163], [2.012, 4.724, 11.142], [8.343, 9.582, 9.866], [3.374, 0.722, 10.473], [8.463, 8.945, 13.279], [1.363, 9.086, 9.567], [7.635, 3.05, 11.287], [1.435, 9.415, 8.014], [3.192, 10.084, 6.126], [8.231, 4.339, 5.474], [4.336, 2.5, 14.82], [5.116, 2.912, 7.9], [6.744, 0.899, 8.689], [8.369, 6.932, 9.947], [7.1, 5.345, 6.155], [7.702, 2.66, 7.201], [7.386, 6.855, 8.659], [2.899, 8.727, 10.003], [7.171, 6.848, 5.475], [1.17, 3.626, 10.353], [4.888, 5.817, 9.735], [1.962, 0.788, 11.285], [7.231, 5.328, 12.606], [4.084, 9.881, 9.91], [9.18, 8.304, 10.348], [5.597, 9.829, 12.562], [1.708, 10.411, 6.758], [7.702, 8.119, 7.692], [9.097, 1.572, 5.385], [3.616, 3.191, 16.081], [2.02, 3.046, 15.834], [4.488, 10.1, 8.355], [6.295, 1.896, 7.498], [1.383, 7.044, 11.936], [0.906, 10.338, 10.476], [5.653, 8.899, 6.181], [4.717, 10.113, 6.746], [10.487, 3.394, 6.688], [1.536, 2.302, 11.146], [2.631, 6.035, 11.833], [3.921, 6.406, 10.885], [4.638, 5.982, 24.615], [9.834, 2.321, 16.836], [2.178, 9.128, 17.05], [6.076, 9.485, 23.088], [10.485, 2.367, 18.632], [1.112, 4.182, 18.799], [2.453, 7.488, 16.055], [7.69, 0.557, 20.539], [2.488, 7.538, 20.487], [6.53, 0.725, 18.841], [4.204, 8.196, 19.997], [6.279, 6.026, 20.893], [2.196, 5.984, 24.563], [0.826, 2.484, 23.083], [9.888, 9.484, 24.614], [4.962, 0.735, 22.797], [0.996, 5.964, 20.889], [5.151, 2.264, 19.135], [6.716, 7.966, 18.689], [10.21, 7.734, 22.8], [5.307, 9.473, 18.978], [4.963, 7.733, 22.801], [9.405, 9.73, 14.308], [10.212, 4.235, 22.799], [10.412, 9.476, 19.308], [2.196, 2.484, 24.556], [4.123, 0.475, 19.72], [8.742, 4.232, 24.192], [6.079, 2.484, 23.093], [7.373, 4.364, 20.476], [9.888, 5.983, 24.614], [7.743, 7.694, 20.45], [1.349, 9.54, 20.915], [4.962, 4.232, 22.8], [2.237, 0.731, 22.601], [0.141, 7.012, 14.594], [0.827, 5.984, 23.088], [2.196, 9.487, 24.561], [3.49, 4.231, 24.189], [7.447, 2.486, 24.57], [7.49, 4.229, 22.608], [10.468, 9.414, 17.318], [2.258, 4.239, 20.484], [10.113, 5.675, 19.211], [7.489, 0.739, 22.608], [8.899, 9.385, 20.761], [7.489, 7.733, 22.607], [4.637, 9.483, 24.612], [3.49, 0.732, 24.186], [6.584, 2.43, 20.894], [6.076, 5.982, 23.09], [6.166, 4.076, 18.828], [3.491, 7.732, 24.19], [7.446, 9.487, 24.561], [6.39, 9.486, 20.924], [2.24, 4.235, 22.602], [9.393, 7.643, 19.07], [8.741, 7.733, 24.19], [9.89, 2.482, 24.612], [10.21, 0.733, 22.796], [1.351, 0.719, 18.799], [9.849, 5.709, 17.215], [4.637, 2.481, 24.615], [1.04, 2.472, 20.901], [9.34, 0.92, 19.444], [2.379, 0.905, 20.516], [7.447, 5.985, 24.563], [6.728, 6.022, 16.166], [9.025, 3.828, 19.259], [2.239, 7.733, 22.606], [0.827, 9.484, 23.087], [8.742, 0.733, 24.191], [3.618, 2.783, 20.383], [3.344, 5.745, 19.814], [1.845, 10.184, 15.467], [1.538, 8.046, 18.833], [8.739, 5.883, 20.676], [8.98, 7.837, 16.265], [0.312, 1.417, 14.552], [7.898, 7.592, 14.021], [9.681, 5.851, 12.834], [5.29, 0.835, 13.086], [5.58, 6.378, 14.064], [5.018, 6.143, 18.006], [2.142, 8.545, 13.706], [1.325, 5.344, 15.801], [3.916, 4.812, 16.209], [8.101, 3.891, 16.119], [7.207, 9.725, 12.668], [5.433, 3.464, 12.71], [9.865, 4.336, 14.567], [4.176, 9.2, 17.405]]}, "structure_after_r2SCAN": {"cell_angstrom": [10.5, 10.5, 30.0], "elements": "Si O O O O O O O O O Si O Si O O Si Si Si O O O O Si O O O O O Si O O Si O O O Si Si O O O O O O O O Si O Si O O Si Si Si O Si Si Si Si O O Si O O Si O O O Si O O Si O O O Hf Hf Hf O O Hf Hf O O O O Hf O O O Hf O O Hf O O O Hf O O Hf Hf Hf O Hf O O O O Hf O Hf O O O Hf Hf O O O O Hf O Hf O Hf O O O O Hf O O O O O O O Hf O O O O Hf Hf O O O O O Ac Ac O Pm O Ac Ac Ac Pm O Ac O O O O", "tags": "10111111100010110000100100100100111111000100100010111111100011001100011121121111111122221112121212122121122122222111212221212212122211211121122211111111111111111111", "positions_angstrom": [[6.596, 4.054, 11.679], [1.604, 3.578, 8.795], [10.118, 3.833, 10.788], [1.997, 0.402, 12.784], [9.67, 1.753, 12.502], [9.113, 1.547, 9.802], [6.744, 2.479, 14.64], [5.946, 4.663, 10.323], [5.304, 9.519, 10.891], [5.848, 6.997, 9.158], [1.526, 3.075, 7.262], [8.261, 9.441, 5.531], [5.451, 2.227, 13.73], [1.726, 1.472, 7.197], [4.832, 8.631, 13.308], [9.182, 2.425, 11.168], [8.939, 3.014, 6.177], [4.393, 4.19, 7.204], [9.164, 0.213, 7.654], [5.529, 4.785, 6.145], [0.136, 7.881, 9.539], [5.599, 0.946, 6.359], [9.341, 0.075, 6.036], [9.406, 8.281, 11.896], [7.541, 5.536, 7.715], [2.897, 3.779, 6.598], [4.415, 2.451, 17.242], [0.413, 10.182, 5.774], [8.28, 0.438, 8.974], [3.058, 5.804, 13.389], [4.138, 5.215, 8.437], [7.196, 8.347, 6.163], [2.264, 4.223, 11.27], [8.404, 9.557, 9.829], [3.312, 0.565, 10.428], [8.502, 8.894, 13.175], [1.414, 8.872, 9.508], [7.655, 2.951, 11.269], [1.435, 9.415, 8.014], [3.192, 10.084, 6.126], [8.231, 4.339, 5.474], [4.087, 2.436, 14.592], [5.116, 2.912, 7.9], [6.744, 0.899, 8.689], [8.361, 6.907, 9.944], [7.1, 5.345, 6.155], [7.702, 2.66, 7.201], [7.386, 6.855, 8.659], [2.977, 8.527, 9.876], [7.171, 6.848, 5.475], [1.176, 3.48, 10.347], [4.927, 5.769, 9.732], [1.906, 0.626, 11.225], [7.295, 5.218, 12.566], [4.091, 9.766, 9.873], [9.235, 8.259, 10.273], [5.626, 9.787, 12.489], [1.708, 10.411, 6.758], [7.702, 8.119, 7.692], [9.097, 1.572, 5.385], [3.622, 3.137, 15.981], [2.001, 2.989, 16.018], [4.488, 10.1, 8.355], [6.295, 1.896, 7.498], [1.287, 6.6, 11.708], [0.961, 9.919, 10.653], [5.653, 8.899, 6.181], [4.717, 10.113, 6.746], [10.487, 3.394, 6.688], [1.221, 1.951, 10.73], [2.622, 5.706, 11.824], [3.95, 6.2, 10.956], [4.912, 5.912, 24.415], [9.86, 2.172, 16.686], [2.393, 8.968, 16.824], [6.351, 9.415, 22.889], [10.713, 2.322, 18.371], [1.352, 4.115, 18.647], [2.508, 7.366, 15.797], [7.925, 0.5, 20.317], [2.71, 7.477, 20.3], [6.758, 0.627, 18.63], [4.413, 8.226, 19.966], [6.533, 5.943, 20.721], [2.471, 5.914, 24.364], [1.101, 2.414, 22.884], [10.163, 9.413, 24.415], [5.236, 0.664, 22.598], [1.23, 5.889, 20.719], [5.392, 2.189, 18.9], [6.935, 7.89, 18.513], [10.485, 7.664, 22.601], [5.508, 9.375, 18.815], [5.237, 7.662, 22.602], [9.468, 9.644, 14.216], [10.487, 4.164, 22.599], [10.646, 9.429, 19.098], [2.471, 2.414, 24.357], [4.323, 0.422, 19.421], [9.017, 4.162, 23.992], [6.354, 2.413, 22.894], [7.62, 4.291, 20.25], [10.163, 5.913, 24.415], [7.992, 7.621, 20.234], [1.569, 9.489, 20.732], [5.236, 4.162, 22.601], [2.512, 0.661, 22.402], [0.178, 6.966, 14.366], [1.102, 5.914, 22.889], [2.471, 9.417, 24.362], [3.764, 4.161, 23.99], [7.722, 2.416, 24.371], [7.764, 4.159, 22.408], [10.704, 9.355, 17.126], [2.509, 4.177, 20.285], [10.371, 5.608, 18.971], [7.764, 0.669, 22.408], [9.124, 9.327, 20.54], [7.763, 7.663, 22.407], [4.912, 9.412, 24.413], [3.765, 0.662, 23.987], [6.821, 2.355, 20.703], [6.351, 5.912, 22.891], [6.413, 3.99, 18.623], [3.766, 7.662, 23.991], [7.721, 9.417, 24.362], [6.632, 9.43, 20.738], [2.514, 4.165, 22.403], [9.627, 7.582, 18.866], [9.016, 7.663, 23.991], [10.165, 2.412, 24.412], [10.485, 0.663, 22.597], [1.575, 0.683, 18.607], [10.14, 5.64, 16.984], [4.912, 2.411, 24.416], [1.308, 2.409, 20.745], [9.593, 0.894, 19.288], [2.611, 0.848, 20.296], [7.722, 5.914, 24.364], [6.872, 5.95, 16.015], [9.277, 3.77, 19.054], [2.514, 7.663, 22.407], [1.101, 9.414, 22.887], [9.017, 0.663, 23.992], [3.867, 2.717, 20.152], [3.593, 5.71, 19.675], [2.082, 10.072, 15.294], [1.761, 7.983, 18.66], [8.977, 5.817, 20.442], [9.087, 7.773, 16.124], [0.456, 1.34, 14.508], [7.929, 7.532, 13.87], [9.653, 5.817, 12.69], [5.294, 0.798, 12.968], [5.565, 6.338, 13.94], [5.194, 6.084, 17.785], [1.998, 8.447, 13.463], [1.455, 5.293, 15.407], [3.947, 4.751, 16.027], [8.244, 3.834, 15.873], [7.248, 9.7, 12.58], [5.393, 3.438, 12.588], [10.082, 4.266, 14.303], [4.404, 8.857, 17.277]]}, "notes_on_the_results": {"known_limit": "Where our DFT code holds a lanthanide's 4f shell in the core, it uses pslibrary's PAW files with an added f projector. That projector was set by agreement with VASP, so a repeat in VASP isn't wholly independent. "}, "run_times": ["melt and quench of 2 cells with the learned potential PET-MAD, 64 runs (164 atoms): 2,032 to 6,404 s each on 4 vCPUs (AMD EPYC, Intel Xeon).", "r²SCAN relaxation in our DFT code, 127 runs (164 atoms): 385 to 2,608 s each on 16 vCPUs (AMD EPYC, Intel Xeon).", "HSE06 single point in our DFT code, 4 runs (164 atoms): 927 to 1,540 s each on 16 vCPUs (AMD EPYC)."]}